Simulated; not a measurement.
{"formula": "CdAlSbSe", "space_group": "R3m", "property": "piezoelectric response", "method": {"name": "r²SCAN+rVV10, from the Berry phases and stresses of strained cells, the Born charges and the vibrations at Γ, at 0 K, with the response to a field in r²SCAN", "program": "dft", "known_error": "In our tests of r²SCAN on three crystals like wurtzite, d₃₃ was 2 to 20% from the measured one, and a soft crystal's coefficients, or those whose electrons' and atoms' parts largely cancel, can be much further off."}, "notes": ["The coefficients are the independent ones of one domain, in Voigt's notation, with x along a and y in the plane of a and b. e is for a held strain, and d for a free crystal.", "The values leave out spin–orbit coupling.", "The remaining notes are on the crystal's structure and ground state.", "Without spin–orbit coupling, a narrow gap in r²SCAN+rVV10 of a compound of Sb, Te, Hg or Tl can be too wide as well as too narrow.", "With spin–orbit coupling a gap in r²SCAN+rVV10 is usually too narrow, so it needn't be nearer the real one than the gap without."], "caution": "Some of these results are doubtful; see the notes after them.", "structure": {"cell": {"a": 4.331, "c": 21.154}, "sites": [["Cd", "3a", 0, 0, 0], ["Al", "3a", 0, 0, 0.4951], ["Sb", "3a", 0, 0, 0.8693], ["Se", "3a", 0, 0, 0.3805]], "relaxed_in": "r²SCAN+rVV10", "starting_structure": "a calculated one, made by putting other elements into a structure from the Materials Project or the Crystallography Open Database and relaxing it with the learned potential PET-OMat"}, "values": {"largest_longitudinal_e_C_per_m2": 0.25, "largest_longitudinal_d_pC_per_N": 2.5, "largest_shear_d_pC_per_N": 2.4, "size_of_hydrostatic_d_pC_per_N": 2.4, "largest_longitudinal_g_mV_m_per_N": 25.1, "largest_thickness_coupling_k2_percent": 0.6, "largest_shear_thickness_coupling_k2_percent": 0.2, "largest_clamped_film_e31f_C_per_m2": 0.1, "largest_harvesting_figure_GPa": 0.1, "e_C_per_m2": {"e15": 0.04, "e22": 0.03, "e31": -0.08, "e33": -0.25}, "d_pC_per_N": {"d15": 1.6, "d22": 0.3, "d31": 0.0, "d33": -2.5}, "elastic_constants_GPa": {"C11": 90.7, "C12": 37.5, "C13": 34.0, "C33": 102, "C44": 19.6, "C14": -7.8}}, "ground_state": {"method": "r²SCAN+rVV10", "program": "dft", "energy_above_hull_meV_per_atom": 0, "magnetic_order": "none"}, "notes_on_the_results": {"notes": ["The longitudinal e is largest in size along c, at −0.25 C/m². Of that, +0.69 comes from the electrons with the atoms held, and −0.94 from the atoms' shifts.", "A plate's most nearly longitudinal thickness vibration has a coupling k² of up to 0.6%, with the plate's normal along c. Along it, the static permittivity with the cell held is 11.0, and the stiffness against stretching is 102 GPa. A shear thickness vibration's k² is up to 0.2%, with the normal along (x, y, z) = (0.00, 0.63, 0.78).", "In a film that its substrate holds in the plane, the transverse coefficient e₃₁,f, which is the charge on its faces for a stretch in the plane, is up to 0.10 C/m² in size, with the film's normal along (x, y, z) = (0.00, 0.90, 0.43). The harvesting figure e₃₁,f²/ε is up to 0.1 GPa, with the normal along (x, y, z) = (0.00, 0.91, 0.42), where the film's relative permittivity is 10.8.", "In size, the largest longitudinal d is 2.5 pC/N, along c. The largest voltage coefficient g of a plate with electrodes on its faces, which is d over the free crystal's permittivity, both along its normal, is 25.1 mV m/N, along c. The largest shear coefficient of any cut is 2.4 pC/N in size, with the field along (x, y, z) = (0.00, 0.53, 0.85), and the shear in a plane that contains the field. The hydrostatic coefficient, which is the polarisation that an equal pressure on all sides gives, is 2.4 pC/N in size. For a field along the polar axis, in whichever sense gives the larger result, the least of the three principal strain coefficients is 0.0 pC/N. That is no further from zero than its error of 0.8 pC/N, so its sign isn't settled.", "The electrons' and the atoms' parts largely cancel, so e and the figures that follow from it are rough."]}, "run_times": {"this_property": ["r²SCAN+rVV10 finite-difference Γ-point phonons with their ground state (4 atoms, 196 k-points): 50 s on 16 vCPUs (AMD EPYC).", "r²SCAN DFPT permittivity and Born charges with their ground state (4 atoms, 196 k-points, 3,872-point k-mesh for the field's response in a reduced basis): 4.2 min on 16 vCPUs (AMD EPYC).", "r²SCAN+rVV10 single point with Berry-phase polarisation (4 atoms, 11×11×11 k-mesh): 58 s on 4 vCPUs (Intel Xeon).", "r²SCAN+rVV10 single point with Berry-phase polarisation, 4 runs (4 atoms, 11×11×11 k-mesh): 17 to 36 s each on 16 vCPUs, summing to 1.8 min.", "Together these used 1.9 vCPU-hours."]}}